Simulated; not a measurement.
{"formula": "C7H14Cl2N6OS2", "space_group": "P-1", "property": "orbital make-up of the electronic states", "method": {"name": "r²SCAN+rVV10, with Löwdin's projections of the states", "program": "our DFT code", "known_error": "In our tests on 61 crystals, our DFT code and VASP agreed within 0.05 eV on a centre and 1 point on a share nine times in ten, but another choice of orbitals often changes a share by 10 to 60% of itself, and typically moves a centre by 0.1 eV, or by 0.3 for an early metal's d and 0.7 for a metal's p."}, "notes": ["Our DFT code projects the states on free atoms' orbitals, made orthogonal by Löwdin's method, and our own script averages over energy, so counts and shares are approximate.", "A shell's centre is the mean energy of the middle 80% of its filled states, over all its element's atoms, and its marks are the means around their 10% and 90% points. Its count includes its share of the bonds, so a formally empty shell has one too.", "Energies are from the valence-band top, and states are counted down to −12 eV. A shell may have gaps between its marks, so its centre is a mean and needn't be a level. Weight in a distant band can pull a mark far out, and the centre too.", "The shares of the highest filled and the lowest empty state are means over any states that are degenerate with them. Those within 0.3 eV can differ, since a flatter band nearby can outweigh that state.", "The rest of the states lies in shells that aren't named, such as most elements' outer s, or in no orbital, as between the atoms.", "The remaining notes are on the crystal's structure and ground state.", "In a crystal of molecules, the gap in r²SCAN+rVV10 was typically 35 to 45% narrower than by G₀W₀ in our tests."], "caution": "Some of these results are doubtful; see the notes after them.", "structure": {"cell": {"a": 6.641, "b": 8.841, "c": 12.843, "alpha": 104.01, "beta": 97.14, "gamma": 109.9}, "sites": [["C", "2i", -0.0028, 0.2976, 0.0458], ["C", "2i", 0.0449, 0.2923, 0.9446], ["C", "2i", 0.0648, 0.8606, 0.1399], ["C", "2i", 0.16, 0.8489, 0.9457], ["C", "2i", 0.2775, 0.0061, 0.3558], ["C", "2i", 0.2821, 0.4796, 0.3408], ["C", "2i", 0.3149, 0.6856, 0.7882], ["H", "2i", 0.0773, 0.4114, 0.1151], ["H", "2i", 0.1619, 0.4015, 0.931], ["H", "2i", 0.145, 0.1524, 0.4487], ["H", "2i", 0.1539, 0.5229, 0.3154], ["H", "2i", 0.1937, 0.6321, 0.6246], ["H", "2i", 0.2667, 0.3646, 0.2783], ["H", "2i", 0.2613, 0.4513, 0.4176], ["H", "2i", 0.3415, 0.5109, 0.6598], ["H", "2i", 0.4214, 0.2, 0.5004], ["H", "2i", 0.3947, 0.9421, 0.6152], ["H", "2i", 0.4496, 0.5418, 0.8539], ["H", "2i", 0.4404, 0.8796, 0.2706], ["H", "2i", 0.469, 0.7292, 0.9454], ["H", "2i", 0.4985, 0.6496, 0.2955], ["O", "2i", 0.4949, 0.6105, 0.361], ["N", "2i", 0.2021, 0.9998, 0.1253], ["N", "2i", 0.2534, 0.9927, 0.0277], ["N", "2i", 0.2807, 0.6038, 0.6838], ["N", "2i", 0.2834, 0.1277, 0.4395], ["N", "2i", 0.4071, 0.6451, 0.8687], ["N", "2i", 0.4516, 0.9758, 0.3369], ["S", "2i", 0.0117, 0.8716, 0.2727], ["S", "2i", 0.2322, 0.8577, 0.8182], ["Cl", "2i", 0.1025, 0.7548, 0.5122], ["Cl", "2i", 0.4655, 0.6772, 0.1386]], "relaxed_in": "r²SCAN+rVV10", "starting_structure": "a measured one from the Crystallography Open Database"}, "values": {"filled_shells": {"C 2p": {"electrons_per_atom": 2.5, "centre_eV": -5.51, "lower_mark_eV": -9.8, "upper_mark_eV": -2.0}, "H 1s": {"electrons_per_atom": 0.6, "centre_eV": -6.94, "lower_mark_eV": -11.2, "upper_mark_eV": -2.7}, "O 2p": {"electrons_per_atom": 4.8, "centre_eV": -3.98, "lower_mark_eV": -8.5, "upper_mark_eV": -1.0}, "N 2p": {"electrons_per_atom": 3.8, "centre_eV": -5.25, "lower_mark_eV": -9.9, "upper_mark_eV": -0.8}, "S 3p": {"electrons_per_atom": 3.9, "centre_eV": -2.93, "lower_mark_eV": -7.3, "upper_mark_eV": -0.3}, "Cl 3p": {"electrons_per_atom": 5.7, "centre_eV": -0.79, "lower_mark_eV": -1.5, "upper_mark_eV": -0.4}}, "shares_within_0.3_eV_of_the_valence_band_top_percent": {"S 3p": 36, "N 2p": 24, "Cl 3p": 23, "C 2p": 10, "H 1s": 1, "the rest": 5}, "shares_within_0.3_eV_of_the_conduction_band_bottom_percent": {"C 2p": 53, "N 2p": 35, "S 3p": 3, "H 1s": 1, "the rest": 8}, "shares_of_the_highest_filled_state_percent": {"S 3p": 48, "Cl 3p": 25, "N 2p": 16, "C 2p": 8, "the rest": 2}, "shares_of_the_lowest_empty_state_percent": {"N 2p": 47, "C 2p": 46, "S 3p": 1, "Cl 3p": 1, "the rest": 5}}, "ground_state": {"method": "r²SCAN+rVV10", "program": "our DFT code", "energy_above_hull_meV_per_atom": 212, "magnetic_order": "none"}, "notes_on_the_results": {"notes": ["What a shell has below the lowest energy that is counted, as in the 2s bands of N, O and F, is left out, so its count can be short. That limit may run through a band here, so the marks and centres of H 1s may depend on it.", "The remaining notes are on the crystal's structure and ground state.", "Its volume ends 5% smaller than in the measured structure from which it began. The calculation leaves out thermal and zero-point expansion."]}, "run_times": {"this_property": ["Our DFT code, r²SCAN+rVV10 single point with density of states (64 atoms, 48 k-points, 315-point k-mesh for the density of states): 2.7 min on 16 vCPUs (AMD EPYC)."]}}